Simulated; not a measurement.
{"formula": "Nb2Co2Ga", "space_group": "P4/mbm", "property": "magnetic ground state among collinear orders", "method": {"name": "r²SCAN", "program": "dft", "known_error": "On metals of V to Ni other than oxides and halides in our tests, it told rightly whether a magnet has a net moment or is an antiferromagnet in 82 of 96, made strong magnets' net moments 14% too large on average, and gave moments to 13 of 22 that have no magnetic order. Its competing phases and elements may have used any of our builds. Put on one zero, their energies agreed within 0.13 meV per atom in nine of ten, but about one magnetic run in fifty ended in another state."}, "notes": ["The moments are spins alone, and a site's is that within a sphere whose radius is about 0.4 of its atom's shortest bond.", "r²SCAN puts the magnetic metals Cr, Fe and Co too low in energy beside many of their compounds, so one that has been made can seem unstable, most of all where that element is among its competing phases.", "Plain r²SCAN's moments in the antiferromagnetic metals that we tested were about right where the measured ones are large, but 1 to 2 μB too high where those are about 2 μB or less. Plain r²SCAN also gives moments, small or large, to many metals that have no magnetic order."], "caution": "Some of these results are doubtful; see the notes after them.", "values": {"magnetic_order": "antiferromagnetic", "kind_of_order_is_decided_in_this_method": true, "net_moment_μB_per_formula_unit": 0.0, "site_moments_μB": {"Co": [0.98, -0.98]}, "list_of_orders": [{"order": "the ground state's order (spins opposed in none of the Co–Co pairs at 2.46 Å, all at 3.80 Å and none at 5.37 Å)", "energy_meV_per_magnetic_atom": -42}, {"order": "spins opposed in all of the Co–Co pairs at 2.46 Å, half at 3.80 Å and all at 5.37 Å", "energy_meV_per_magnetic_atom": -36}, {"order": "spins opposed in all of the Co–Co pairs at 2.46 Å, half at 3.80 Å and none at 5.37 Å", "energy_meV_per_magnetic_atom": -32}, {"order": "spins opposed in half of the Co–Co pairs at 2.46 Å, half at 3.80 Å and half at 5.37 Å (0.6 to 1.0 μB on Co)", "energy_meV_per_magnetic_atom": -27}, {"order": "parallel spins (0.5 μB on Co)", "energy_meV_per_magnetic_atom": 0}]}, "structure": {"cell": {"a": 6.825, "c": 3.094}, "sites": [["Nb", "4g", 0.1718, 0.6718, 0], ["Co", "4h", 0.3709, 0.8709, 0.5], ["Ga", "2b", 0, 0, 0.5]], "relaxed_in": "r²SCAN", "starting_structure": "a calculated one from the Alexandria database"}, "ground_state": {"method": "r²SCAN", "program": "dft", "energy_above_hull_meV_per_atom": 126}, "notes_on_the_results": {"notes": ["By their coarse meshes of k-points, the list's energies can be several meV off.", "Spins are parallel out to 3.09 Å, and opposed in all of the Co–Co pairs at 3.79 Å and in none at 3.97 Å. The spins form (100) layers 1.8 Å apart, two up and two down.", "This is the lowest state found from 12 collinear starts. The list's distances and energies, per Co, are from rougher runs with fewer k-points, on the structure relaxed from parallel spins. With the two compared states relaxed and with the full k-points, this state lies 45 meV per Co below parallel spins. The list leaves out further states, from −15.3 up."]}}